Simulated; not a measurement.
{"formula": "NaCa2EuF8", "space_group": "I4/mmm", "property": "band gap", "method": {"name": "HSE06, without phonons or spin–orbit coupling", "program": "dft", "known_error": "We have no test on trivalent europium, whose empty 4f level may set the gap, and in our tests on three chalcogenides of divalent europium, whose gaps start from 4f levels, HSE06 was 1 to 1.5 eV narrower than the measured gap."}, "notes": ["The least direct gap is taken within one spin.", "HSE06 with spin–orbit coupling isn't set up here for magnets.", "Spin–orbit coupling, which is left out, splits a partly filled f shell, and may change this gap markedly.", "Coordinates of k are in the reciprocal axes of the conventional cell.", "The remaining notes are on the crystal's structure and ground state.", "r²SCAN puts Eu's filled 4f levels too high, which narrows the gap of a compound of divalent Eu or closes it, and its volume can be 5% too small. It also binds trivalent Eu too weakly, by about 0.6 eV for each Eu atom beyond its usual error, in our test against measurement.", "r²SCAN can choose the wrong magnetic order, or give one to a crystal that really has none."], "caution": "The crystal's structure or ground state is in some doubt; see the notes after the results.", "structure": {"cell": {"a": 5.459, "c": 10.897}, "sites": [["Na", "2a", 0, 0, 0], ["Ca", "4d", 0, 0.5, 0.25], ["Eu", "2b", 0, 0, 0.5], ["F", "16m", 0.2432, 0.2432, 0.374]], "relaxed_in": "r²SCAN", "starting_structure": "a calculated one, made by putting other elements into a structure from the Materials Project or the Crystallography Open Database and relaxing it with the learned potential PET-OMat"}, "values": {"band_gap_eV": 5.32, "gap_type": "indirect, but nearly direct", "valence_top_at": "zone-boundary point k = (0.5, 0, 0.5)", "conduction_bottom_at": "zone-boundary point k = (0.5, 0.5, 0.5)", "least_direct_gap_eV": 5.35, "least_direct_gap_at": "zone-boundary point k = (0.5, 0, 0.5)", "band_gap_with_spin_orbit_eV": null}, "ground_state": {"method": "r²SCAN", "program": "dft", "energy_above_hull_meV_per_atom": 0, "band_gap_eV": 1.1, "magnetic_order": "ferromagnetic", "kind_of_order_is_decided_in_this_method": false}, "notes_on_the_results": {"notes": ["Both edges belong to the majority spin.", "The remaining notes are on the crystal's structure and ground state.", "Its Eu has a moment of about 6 μB, which marks it as trivalent, or nearly so. The real trivalent ion has no moment in its ground state, since its orbital moment, which is left out here, cancels its spin. r²SCAN also puts its one empty majority-spin 4f level at or just above the Fermi level, which closes any real gap or makes it far too narrow.", "The magnetic order is undecided, since the lowest states are too close to rank with confidence.", "The gap depends on the order: in r²SCAN and on the same k-points, another state, with opposed spins and no net moment, has a gap that is 0.06 eV wider."]}, "run_times": {"this_property": ["HSE06 single point with band energies (12 atoms, 75 k-points, bands at 6 k-points, spin-polarised): 24 s on 16 vCPUs (AMD EPYC)."]}}